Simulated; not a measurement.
{"formula": "Ga2AsP", "space_group": "P-4m2", "property": "point defect", "of": {"defect": "As on Ga's site"}, "method": {"name": "r²SCAN supercell at one k-point, searched from several starting structures in PBEsol, corrected for its size, and set against HSE06's band edges", "program": "VASP 6.6.1, with our DFT code for the band edges and the permittivity, and pydefect 0.10.1 for the correction", "known_error": "This sort of defect wasn't checked systematically, but donors' levels deeper than 0.1 eV were 0.4 eV from measured ones on average, and anion vacancies' 0.6 eV; formation energies were 0.5 eV off for Schottky and Frenkel pairs, nearly all in halides, and a like calculation of neutral oxygen vacancies was 0.8 eV off."}, "notes": ["Charges from +2 to 0 were calculated, in a supercell of 48 atoms whose images lie 10.4 Å apart. There, at one mean-value k-point, away from Γ, VASP relaxed nine defect structures with PBEsol, and then, with r²SCAN, the best at each charge that the defect held. A relaxation stops, often at its first step in the second functional, once it is predicted to gain under 4 meV more in the first or 8 meV in the second, and that gain is counted. One that runs out of steps may have up to 50 meV left. The size correction (after Kumagai and Oba) uses a static permittivity of 12.3.", "Only the nearest neighbours are listed, so longer bonds may be left out.", "The remaining notes are on the crystal's structure and ground state.", "The gap in r²SCAN is typically 20 to 30% too narrow, by our tests."], "caution": "Some of these results are doubtful; see the notes after them.", "values": {"host_band_gap_eV": 1.89, "stable_charges": [2, 1, 0], "further_charges_may_be_stable": true, "transition_levels": [{"charges": "+2/+1", "above_valence_band_eV": 0.4, "below_conduction_band_eV": 1.5}, {"charges": "+1/0", "above_valence_band_eV": 0.82, "below_conduction_band_eV": 1.07}], "formation_energy_with_fermi_level_at_valence_band_top_eV": {"+2": 0.47, "+1": 0.87, "0": 1.69}, "formation_energy_with_fermi_level_in_mid_gap_eV": 1.69, "growth_for_these_energies": {"favours_the_defect": "most", "chemical_potentials_from_elements_at_0_K_eV": {"As": 0.0, "Ga": -0.91}, "in_equilibrium_with": ["the phases into which the crystal would decompose, in its place", "elemental As", "solid GaP from the Materials Project"]}, "opposite_growth": {"chemical_potentials_from_elements_at_0_K_eV": {"As": -0.91, "Ga": 0.0}, "in_equilibrium_with": ["the phases into which the crystal would decompose, in its place", "elemental Ga", "solid GaP from the Materials Project"], "adds_to_formation_energy_eV": 1.81}, "unpaired_electrons": {"+2": 0, "+1": 1, "0": 0}, "capture_of_a_carrier": {"charge_before": 1, "captures": "electron", "zero_phonon_line_eV": 1.07, "relaxation_energy_eV": 0.2, "mean_phonon_energy_meV": 30, "huang_rhys_factor": 6.5, "classical_barrier_to_nonradiative_capture_eV": 0.97, "emission_peak_if_radiative_eV": 0.87, "emission_width_at_300_K_eV": 0.25}}, "structure": {"cell": {"a": 3.929, "c": 5.559}, "sites": [["Ga", "2g", 0, 0.5, 0.2585], ["As", "1a", 0, 0, 0], ["P", "1c", 0.5, 0.5, 0.5]], "relaxed_in": "r²SCAN", "starting_structure": "an ordered model of a disordered alloy, made by putting other elements into a structure from the Materials Project or the Crystallography Open Database and relaxing it with the learned potential PET-OMat"}, "ground_state": {"method": "r²SCAN", "program": "our DFT code", "energy_above_hull_meV_per_atom": 8, "magnetic_order": "none"}, "notes_on_the_results": {"notes": ["Aligned by the mean electrostatic potential, HSE06's valence-band top lies 0.20 eV below r²SCAN's, and its conduction-band bottom 0.14 eV above r²SCAN's, whose gap is 1.55 eV with the supercell's settings. Unless it is said below, a deep level stays put while those edges move, so its depth changes by that edge's shift.", "At a charge of +2, it has 2 P at 2.38 Å and 2 As at 2.46 Å, where Ga had 2 P at 2.38 Å and 2 As at 2.43 Å. At a charge of +1, with one unpaired electron and 79% of the atoms' spin on two P and three As, it has 2 P at 2.46 Å and 2 As at 2.50 Å, where Ga had 2 P at 2.38 Å and 2 As at 2.43 Å. At a charge of 0, it has 2 As at 2.54 Å and 2 P at 2.55 to 2.58 Å, where Ga had 2 P at 2.38 Å and 2 As at 2.43 Å.", "These energies put the crystal 8 meV per atom above its competing phases of other formulas, which is within the functional's error, so it is taken as level with them, which narrows the chemical potentials' range or fixes them.", "At a charge of +1 the defect can capture an electron from the conduction-band bottom, which frees 1.07 eV. The atoms then move, by 2.0 amu^½ Å in mass-weighted distance, and give 0.20 eV to phonons, so the emission peaks at 0.87 eV. Of that relaxation, 0.03 eV is the correction for the cell's size, mostly for the ions' polarisation beyond it. The motion and its forces are only those within the cell. By the forces that set off that motion, the phonons' mean energy is 30 meV, and so the Huang–Rhys factor is 6.5. That makes the band 0.18 eV wide at half its height in the cold, and 0.25 eV at 300 K. The two states' parabolas cross 0.97 eV up, which is the classical barrier to capture without light. Any error in HSE06's gap passes into these energies. Stiff modes rule the phonons' mean energy, so the Huang–Rhys factor is a lower bound. In our tests in GaN, this method's emission peaks were 0.15 to 0.9 eV too low.", "No run was made at a negative charge, since the search stops where PBEsol shows no level of the defect's own for more electrons, so such a state isn't ruled out.", "Another form of this crystal is 4 meV per atom lower, so this one may be unstable to a distortion that this supercell can't hold."]}, "run_times": {"this_property": ["Our DFT code, r²SCAN single point (4 atoms, 96 k-points): 5 s on 4 vCPUs (AMD EPYC).", "Our DFT code, HSE06 single point with band energies (4 atoms, 108 k-points, bands at 1 k-point): 13 s on 16 vCPUs (AMD EPYC).", "Our DFT code, r²SCAN single point with band energies (4 atoms, 216 k-points, bands at 4 k-points): 7 s on 4 vCPUs (AMD EPYC).", "Our DFT code, r²SCAN DFPT Γ-point phonons, permittivity and Born charges with their ground state (4 atoms, 245 k-points, 1,183-point k-mesh for the density and further k-points of its own for the field's response): 41 s on 4 vCPUs (AMD EPYC).", "pydefect, finite-size charge corrections, 7 runs: 2 to 3 s each on 4 vCPUs (AMD EPYC), summing to 15 s.", "Its runs, timed or not, include those on the perfect crystal, and any on an element, but not those behind its hull of competing phases."]}}